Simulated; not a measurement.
{"formula": "LaCrO3", "space_group": "Pnma", "property": "altermagnetism and spin splitting", "method": {"name": "r²SCAN+U (U = 1 eV on Cr)", "program": "dft", "known_error": "Its classing of a given order agreed with a second analysis for all 137 antiferromagnets in our tests, and r²SCAN overstated the largest splitting by 40% in the one metal that we set against photoemission (Yang et al., arXiv:2405.12575)."}, "notes": ["In the calculated order, spins are opposed in all of the Cr–Cr pairs at 3.89 Å and in none at 5.50 Å. The real crystal's pattern can be another.", "A mean splitting is over a k-mesh with points where symmetry allows no splitting, which in our tests made it typically 5% too low, and can hide most of a small one.", "The search can miss an order that alternates from cell to cell, which would be no altermagnet. In our tests on 166 altermagnets that such a search had put below all other sorts of order, a missed one cut that lead by over 25% in a quarter of them, and lay below the altermagnet in two.", "The remaining notes are on the crystal's structure and ground state.", "In our tests on oxides, the gap in r²SCAN with a U missed measured ones by 0.5 eV on average, and was about as often too wide as too narrow.", "r²SCAN+U can choose the wrong magnetic order, or give one to a crystal that really has none."], "values": {"is_altermagnet": true, "largest_spin_moment_within_a_sphere_μB": 2.37, "wave_type": "d", "mean_splitting_in_the_top_1_eV_of_filled_states_eV": 0.017, "mean_splitting_in_the_bottom_1_eV_of_empty_states_eV": 0.008, "largest_splitting_in_those_filled_states_eV": 0.109, "is_clearly_below_other_sorts_of_order": true, "best_other_order_less_best_altermagnet_meV_per_magnetic_atom": 9.0}, "measured": ["Measured: ordered moment 2.8 μB (perovskite, for Cr).", "Measured: ordered moment 2.8 μB (powder, for Cr, neutron diffraction)."], "structure": {"cell": {"a": 5.498, "b": 7.775, "c": 5.518}, "sites": [["La", "4c", 0.024, 0.25, 0.4949], ["Cr", "4a", 0, 0, 0], ["O", "4c", 0.4903, 0.25, 0.5688], ["O", "8d", 0.2222, 0.5367, 0.7225]], "relaxed_in": "r²SCAN+U (U = 1 eV on Cr)", "starting_structure": "a measured one from the Crystallography Open Database"}, "ground_state": {"method": "r²SCAN+U", "program": "dft", "energy_above_hull_meV_per_atom": 0, "magnetic_order": "antiferromagnetic"}, "notes_on_the_results": {"notes": ["It is an altermagnet, of d-wave type. No translation or inversion takes one spin's atoms to the other's, but a twofold screw rotation does. So the two spins' bands are split, with a sign that changes across two surfaces through Γ. Of the orders that were searched, the best that isn't an altermagnet lies 9 meV per Cr higher. That compares the best order of each sort on the structure and k-points of the search's rougher runs, and so leaves out what each gains by relaxing.", "The splittings leave out spin–orbit coupling, and are between each band and the same band of the other spin at its k-point. The largest splitting found in the top 1 eV of the filled states is 0.11 eV, between −0.26 and −0.15 eV from the valence top, at a point near k = (0, 0.33, 0.17). Bands are paired in order of energy, which understates a splitting where they cross. Here k is in the reciprocal axes of the conventional cell."]}}